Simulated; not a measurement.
{"formula": "SnGe3Se4", "space_group": "Pm", "property": "dielectric response", "method": {"name": "r²SCAN perturbation theory for the field, and r²SCAN+rVV10 finite displacements for the vibrations, at 0 K", "program": "dft", "known_error": "In our tests against measurements, in r²SCAN, electronic permittivities of main-group and closed-shell compounds were typically 4% too high (65 crystals), and static ones from 20 to 40 were 16% off (20, mostly measured at room temperature)."}, "notes": ["In our tests on crystals that have gaps under 1.5 eV and no Pb or Bi, the electronic permittivity was up to 40% off.", "The indices and the reflectance, at normal incidence, hold well below the gap and above the vibrations, and the polarisability is by Clausius and Mossotti's relation. A single permittivity is a mean over directions, and the single index and the reflectance follow from the mean electronic permittivity. The principal indices are listed lowest first, and the birefringence is their spread.", "Tensors have x along a and y in the plane of a and b, and a Born tensor is that of the atom at its site's listed position, with a row for each direction of the field. An element's sites are numbered in the structure's order.", "The listed frequencies are harmonic, at Γ and transverse, with each degenerate set given once. Stability away from Γ wasn't calculated.", "The static permittivity is for a cell that keeps its shape, so it leaves out any part from a piezoelectric strain.", "The values leave out spin–orbit coupling."], "caution": "Some of these results are doubtful; see the notes after them.", "values": {"static_permittivity": 22.7, "electronic_permittivity": 13.5, "ionic_permittivity": 9.17, "refractive_index": 3.68, "principal_refractive_indices": [3.573, 3.67, 3.788], "birefringence": 0.215, "reflectance_below_the_gap": 0.328, "electronic_polarisability_Å3_per_formula_unit": 37.8, "static_permittivity_tensor": [[20.8, 0, 1.2], [0, 26.2, 0], [1.2, 0, 21.1]], "electronic_permittivity_tensor": [[13.0, 0, 0.3], [0, 14.3, 0], [0.3, 0, 13.2]], "born_charges_e": [{"site": "Sn", "mean": 3.48, "tensor": [[3.86, 0, -0.51], [0, 3.52, 0], [0.21, 0, 3.07]]}, {"site": "Ge1", "mean": 2.81, "tensor": [[2.31, 0, 1.0], [0, 3.06, 0], [0.18, 0, 3.05]]}, {"site": "Ge2", "mean": 2.6, "tensor": [[2.15, 0, 0.9], [0, 3.07, 0], [0.03, 0, 2.59]]}, {"site": "Ge3", "mean": 2.6, "tensor": [[2.13, 0, -0.69], [0, 3.16, 0], [0.07, 0, 2.5]]}, {"site": "Se1", "mean": -2.78, "tensor": [[-2.31, 0, -0.9], [0, -3.26, 0], [-0.72, 0, -2.76]]}, {"site": "Se2", "mean": -2.98, "tensor": [[-2.5, 0, 0.59], [0, -3.41, 0], [0.41, 0, -3.03]]}, {"site": "Se3", "mean": -3.11, "tensor": [[-3.41, 0, -1.16], [0, -3.16, 0], [-0.87, 0, -2.75]]}, {"site": "Se4", "mean": -2.63, "tensor": [[-2.23, 0, 0.76], [0, -2.97, 0], [0.7, 0, -2.68]]}], "infrared_active_frequencies_cm-1": [35, 36, 57, 65, 76, 77, 78, 84, 99, 144, 153, 156, 158, 163, 166, 174, 183, 199, 202, 206, 228], "permittivity_that_each_adds": [0.0, 0.14, 0.02, 0.19, 0.3, 0.31, 0.01, 0.31, 0.2, 2.12, 0.91, 0.22, 1.41, 0.0, 0.98, 0.51, 0.6, 0.52, 0.13, 0.26, 0.04], "other_optical_frequencies_cm-1": [], "highest_polar_longitudinal_frequency_cm-1": 232}, "structure": {"cell": {"a": 4.566, "b": 3.876, "c": 11.079, "beta": 90.21}, "sites": [["Sn", "1a", 0, 0, 0], ["Ge", "1a", 0.2715, 0, 0.5082], ["Ge", "1b", 0.5188, 0.5, 0.265], ["Ge", "1b", 0.7759, 0.5, 0.757], ["Se", "1a", 0.4085, 0, 0.7345], ["Se", "1a", 0.8878, 0, 0.2455], ["Se", "1b", 0.4122, 0.5, 0.0387], ["Se", "1b", 0.9045, 0.5, 0.5341]], "relaxed_in": "r²SCAN+rVV10", "starting_structure": "a calculated one from the Open Quantum Materials Database"}, "ground_state": {"method": "r²SCAN+rVV10", "program": "dft", "energy_above_hull_meV_per_atom": 30, "magnetic_order": "none"}, "notes_on_the_results": {"notes": ["Light that passes straight through the layers has indices of 3.608 and 3.788, which differ by 0.180. The least direct gap is only 1.10 eV in r²SCAN+rVV10, whose gaps are usually too narrow, so the electronic permittivity and the figures that grow with it may be too large. In our tests r²SCAN's ε∞ was 7% above measurement in GaAs, but 29% in Cu₂O, whose band edge has d states.", "For a field straight across the layers the static permittivity is 21.1. Of the 9.17 that the ions add to the mean permittivity, 2.12 comes from the vibration at 144 cm⁻¹ (kinetic energy 61% Se, 22% Sn and 17% Ge), 1.41 from that at 158 cm⁻¹ (50% Ge and 50% Se) and 0.98 from that at 166 cm⁻¹ (75% Se and 22% Sn). The lowest vibration that adds 0.1 or more is at 36 cm⁻¹ (45% Se, 35% Ge and 20% Sn), and adds 0.14. The polar vibrations' mean frequency, weighted by what each adds and taken over inverse squares, is 121 cm⁻¹.", "The lowest optical vibration's kinetic energy is 45% Se, 36% Ge and 18% Sn, and the highest one's 50% Se and 48% Ge.", "The remaining notes are on the crystal's structure and ground state.", "At its size, the gap in r²SCAN+rVV10 is typically 20 to 40% too narrow, by our tests, and can be under half the real one."]}, "run_times": {"this_property": ["r²SCAN+rVV10 finite-difference Γ-point phonons with their ground state (8 atoms, 120 k-points): 96 s on 16 vCPUs (AMD EPYC).", "r²SCAN DFPT permittivity and Born charges with their ground state (8 atoms, 120 k-points, 360-point k-mesh for the density and further k-points of its own for the field's response): 2.2 min on 16 vCPUs (AMD EPYC).", "Together these used 61 vCPU-minutes."]}}